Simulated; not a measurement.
{"formula": "GeTeSe", "space_group": "P1", "property": "electric field gradients and quadrupole couplings", "method": {"name": "r²SCAN+rVV10", "program": "dft", "known_error": "In our tests on 74 crystals, 83 quadrupole couplings of various elements lay typically 10% from the measured ones, and within 25% four times in five, though small ones can be far off."}, "notes": ["The gradients are for atoms at rest. Vzz is the tensor's principal value of largest size. A coupling is the size of eQVzz/h, for the isotope's tabulated quadrupole moment Q (Stone, IAEA, INDC(NDS)-0833, 2021). A site's number counts its element's sites in the structure's order.", "Spin–orbit coupling is left out, which can move the gradients at and beside Te. In our tests it moved some heavy elements' by next to nothing, and Bi's in Bi₂Se₃ by over half.", "The remaining notes are on the crystal's structure and ground state.", "The ground state's two gaps alone don't show whether spin–orbit coupling has inverted the bands."], "caution": "Some of these results are doubtful; see the notes after them.", "structure": {"cell": {"a": 3.859, "b": 6.475, "c": 7.579, "alpha": 78.45, "beta": 77.23, "gamma": 89.78}, "sites": [["Ge", "1a", 0, 0, 0], ["Ge", "1a", 0.1815, 0.5385, 0.7189], ["Te", "1a", 0.0991, 0.9441, 0.6614], ["Te", "1a", 0.4134, 0.8053, 0.1977], ["Se", "1a", 0.0352, 0.3591, 0.0304], ["Se", "1a", 0.7622, 0.4308, 0.5564]], "relaxed_in": "r²SCAN+rVV10", "starting_structure": "a calculated one from the Alexandria database"}, "values": {"sites": {"Ge1": {"Vzz_1e21_V_per_m2": -1.17, "asymmetry": 0.94, "Vzz_axis": "at 79° to its shortest bond (to Se)", "isotope": "73Ge", "quadrupole_coupling_size_MHz": 5.54, "highest_NQR_line_MHz": 0.854}, "Ge2": {"Vzz_1e21_V_per_m2": -3.85, "asymmetry": 0.61, "Vzz_axis": "at 35° to its shortest bond (to Se)", "isotope": "73Ge", "quadrupole_coupling_size_MHz": 18.2, "highest_NQR_line_MHz": 2.94}, "Te1": {"Vzz_1e21_V_per_m2": -74.5, "asymmetry": 0.35}, "Te2": {"Vzz_1e21_V_per_m2": -60.8, "asymmetry": 0.27}, "Se1": {"Vzz_1e21_V_per_m2": -46.2, "asymmetry": 0.4}, "Se2": {"Vzz_1e21_V_per_m2": -37.5, "asymmetry": 0.61}}}, "ground_state": {"method": "r²SCAN+rVV10", "program": "dft", "energy_above_hull_meV_per_atom": 65, "magnetic_order": "none"}, "notes_on_the_results": {"notes": ["By Löwdin's projections, Ge1's p orbital along the axis of Vzz holds 0.84 electrons, and the two across it 0.80 each on average; Ge2's p orbital along the axis of Vzz holds 0.80 electrons, and the two across it 0.75 each on average. These counts move charge from anions to cations, so they compare only between sites with like neighbours, and to about 0.03 electron. In our tests an imbalance of under 0.2 electron followed the gradient poorly.", "Where the asymmetry is near 1, Vzz's sign and axis say little.", "The remaining notes are on the crystal's structure and ground state.", "In r²SCAN+rVV10, a gap as narrow as this crystal's is often half the real one, or less."]}, "run_times": {"this_property": ["r²SCAN+rVV10 single point with electric field gradients (6 atoms, 240 k-points): 12 s on 16 vCPUs (AMD EPYC).", "r²SCAN+rVV10 single point (6 atoms, 240 k-points): 21 s on 16 vCPUs (AMD EPYC).", "Together these used 8.8 vCPU-minutes."]}}